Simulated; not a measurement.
{"subject": "A step of wet etching: the Ge–Ge bond of Ge(OH)F₂–GeH₃, attacked in water by HO₂⁻, as an oxidant, with 3 further water molecules", "context": "The cluster is a free molecule that stands for one site of germanium, with no lattice to hold it. The etchant is met in the SC-1 clean. Clusters and etchants are crossed systematically, so this needn't be a workable etch, and one step's rate isn't a film's etch rate.", "cluster_smiles": "[OH][Ge:1]([F])([F])[GeH3:2]", "etchant_smiles": "[O-:3][OH:4]", "numbered_atoms": "1 is the centre, 2 leaves it, and 3 or an atom like it attacks, and parts from 4. Protons on N, O, S and halogens are free to move, so the names are of the starting forms.", "total_charge": -1, "method": {"search": "A learned potential (OrbMol-v2), with a correction for the solvent that we fitted to DFT, searched at random for the complexes, intermediates and saddles, with protons passing directly or by way of the other molecules. It kept only paths on which the named etchant breaks the named bond, though a water may bind the centre too, and which leave the cluster's other bonds whole. So an attack by another of the molecules, on another bond or on a capping group may be faster. Most of that search ran on a quicker network that we taught to copy the potential, which then refined the lowest. A further search sought only a 1,2-shift, in which the oxidant's O binds one end of the bond, and the other end moves on to it as the oxidant splits. All structures are closed shells, so no path by way of radicals, or of the solid's own electrons and holes, was searched.", "structures_and_vibrations": "B3LYP-D4 in PySCF, in a C-PCM continuum of water with SMD's radii (but at least 2 Å for metals), then converged the lowest candidates, followed each saddle downhill to both its ends by relaxations in short steps, and gave the vibrations, by differences of its forces. Its basis is def2-SVP on H to F, and def2-TZVP on heavier atoms without the main groups' f functions, with diffuse functions on N, chalcogens and halogens. Every structure, vibration and energy here is from DFT or beyond. ", "energies": "Final energies are single points by PySCF, in the def2-TZVPD basis with density fitting, in SMD's continuum of water at 25 °C, with SMD18's radii for Br and I and at least 2 Å for each metal. Elements past Kr have def2's scalar-relativistic core potentials, and there is no other relativity, no spin–orbit coupling and no counterpoise correction. The second continuum is C-PCM, with 1.2 times the van der Waals radii (1.32 Å for H, and at least 2.4 Å for metals) and no surface tensions. The values in a vacuum are on the same structures. There most ions with two or more negative charges don't bind their last electrons, which only the basis holds in. CCSD(T) is a composite estimate of its basis limit in a vacuum, with ωB97M-V's solvation energy added: Hartree–Fock in quadruple zeta, MP2's correlation extrapolated from triple and quadruple zeta (both by PySCF), and Psi4's DLPNO-CCSD(T) less its local MP2 in triple zeta, with its normal cut-offs, but for a tight one on pairs and looser ones on triples. The bases are jun-cc-pV(n+d)Z for H, B to F and Al to Cl, cc-pwCVnZ for the d block, and aug-cc-pwCVnZ less its highest diffuse shell for the heavier p block, with core potentials from Cu on. The d block's outer cores and the heavier p block's d shells are correlated, and other cores are frozen. On 14 small reactions of ours, the local approximation was 0.014 eV (0.6% of their mean size) from canonical CCSD(T) on average, and at most 0.04 eV (3%), and bound every complex a little too weakly. ωB97M-V was repeated in def2-QZVPPD, as a check of the basis. Psi4 repeated ωB97M-V as a second code, with PCMSolver's IEF-PCM on the same spheres, in the median of five tilings. It began from PySCF's orbitals in a small basis, and took from PySCF SMD's surface tensions and any core potentials' integrals.", "charges_and_bond_orders": "Charges, Wiberg's bond orders (both in intrinsic atomic orbitals) and frontier levels are ωB97M-V's in SMD. Atoms are numbered by their lines in that point's own structure, and angles are in degrees.", "free_energies": "A free energy adds to each method's energy the zero-point and thermal terms of a rigid rotor and harmonic oscillator, with Grimme's free-rotor entropy for soft modes, at 1 mol/L. Each state is the lowest arrangement that was found for it, with no symmetry number or entropy of conformers, so values are for one bond. Changes of conformer and of hydrogen bonds, the moves of protons away from an intermediate's centre or within the reactants' and products' complexes, and a metal's uptake of water are all taken to be fast.", "barriers_and_rates": "The barrier is the largest rise in free energy along the path, from the separate reactants, their complex, or any intermediate that is reached before that rise's top. B3LYP-D4, with estimated thermal terms, judges which minima off the path are so reached. But where such a minimum seemed deep enough to raise the barrier, and its way in lay within about 30 kJ/mol of that top, ωB97M-V at 25 °C settles it for all methods. Every method's barrier is along the path that is lowest by ωB97M-V, which needn't be its own lowest. Rates are Eyring's, with no tunnelling or recrossing. The continuum is that of pure water at 25 °C at every temperature, which is a rough stand-in for a hot or concentrated bath, and its own entropy is counted in the energy. Bringing molecules together costs a gas's entropy here, so a barrier from the separate reactants probably grows too fast with temperature, by roughly 15 kJ/mol in 100 K, and these rates give no reliable activation energy."}, "known_errors": "These calculations missed their check against measurements, in every method. On 31 measured rates of molecules in water, ωB97M-V's barriers are 13 kJ/mol (17%) off on average, which is over a hundredfold in rate. It orders 49 of 53 clearly different pairs of molecules' rates rightly, but its differences are about as far off as the measured ones are large. Against 19 etch rates of Si, Ge and their compounds, each taken as one site's barrier, it's 27 kJ/mol (30%) off, and orders only 16 of 21 clear pairs rightly, so it doesn't predict selectivities. Its 22 activation energies are 30 kJ/mol (51%) too low on average. No molecule tested an oxidation, fluoride's attack on Si, or any bond of Si or Ge but Si–O, and nothing tested HfO₂, ZrO₂, a low-k film or any III–V compound but AlN. For bonds of Ge, ωB97M-V rightly makes SiGe slower than Si in TMAH, but with a barrier 40 kJ/mol (46%) too high. That of Ge in H₂O₂ is 57 (83%) too high, which wrongly makes it slower than Si there, though it really etches far faster. In our oxidations by peroxides, ωB97M-V is on average 14 kJ/mol (about 12% of the barrier) above CCSD(T) at 100 highest saddles whose O–O is over 1.7 Å, by up to 49, but on average level with it at 292 shorter ones. So a barrier with a long O–O is probably too high, and its choice between two mechanisms with unlike O–O lengths is unreliable. The products' complex is the lowest oxidised form that was found, which may lie further steps beyond the last saddle. In our own tests, three new searches in place of the one, with an earlier and less thorough way of following them up, moved 102 barriers by 4 kJ/mol (6%) on average, 13 of them by over 10, and by at most 26. Converging and vibrating the structures again in a triple-zeta basis on every atom moved 21 smaller cases' barriers by 1.2 kJ/mol (1.4%) on average, and by at most 4. The forces leave out the grid's response. Adding it, on a finer grid, moved 34 structures' free energies by 0.3 kJ/mol on average (0.4% of a typical barrier), and by at most 3.", "separate_reactants": {"about": "The zero of every level is the cluster alone at 1 mol/L, and the etchant together with its waters at 1 mol/L, each in the continuum. The etchant's waters are arranged as in a further search, for forms with fewer hydrogen bonds, whose softer vibrations lower the free energy. ", "cluster": {"centre": "Ge2", "centre's_charge": 1.45, "centre's_neighbours": [{"atoms": "Ge2–Ge5", "group": "GeH₃, which leaves", "length_ang": 2.448, "bond_order": 0.9, "charge": 0.33}, {"atoms": "Ge2–O1", "group": "OH", "length_ang": 1.783, "bond_order": 0.8, "charge": -0.87, "hydrogen_bonds_accepted": 0, "angle_from_the_leaving_atom": 124}, {"atoms": "Ge2–F3", "group": "F", "length_ang": 1.78, "bond_order": 0.62, "charge": -0.59, "hydrogen_bonds_accepted": 0, "angle_from_the_leaving_atom": 114}, {"atoms": "Ge2–F4", "group": "F", "length_ang": 1.786, "bond_order": 0.61, "charge": -0.59, "hydrogen_bonds_accepted": 0, "angle_from_the_leaving_atom": 114}], "highest_filled_eV": -10.758, "lowest_empty_eV": 0.664}, "etchant_with_its_waters": {"molecules": "HO₂⁻ + 3 H₂O", "highest_filled_eV": -8.871, "imaginary_modes_counted_as_real_per_cm": ["54i"]}}, "mechanism": "oxidation in several steps", "lowest_path_found": [{"point": "the reactants' complex", "molecules": "Ge₂H₃OF₂⁻ + H₂O₂ + 3 H₂O", "free_energy_at_25_C_kJ_per_mol": {"ωB97M-V": 5.8, "PBE0-D3(BJ)": 2.1, "r²SCAN-D4": -1.3, "LC-ωPBE-D3(BJ)": 5.9, "ωB97M-V in C-PCM": -11.2}, "energy_without_thermal_terms_by_ωB97M-V_kJ_per_mol": -66.6, "centre": "Ge2", "centre's_charge": 1.4, "centre's_neighbours": [{"atoms": "Ge2–Ge5", "group": "GeH₃, which leaves", "length_ang": 2.439, "bond_order": 0.9, "charge": 0.27}, {"atoms": "Ge2–O1", "group": "O", "length_ang": 1.724, "bond_order": 0.99, "charge": -0.96, "hydrogen_bonds_accepted": 3, "angle_from_the_leaving_atom": 124}, {"atoms": "Ge2–F3", "group": "F", "length_ang": 1.805, "bond_order": 0.57, "charge": -0.61, "hydrogen_bonds_accepted": 0, "angle_from_the_leaving_atom": 109}, {"atoms": "Ge2–F4", "group": "F", "length_ang": 1.807, "bond_order": 0.57, "charge": -0.61, "hydrogen_bonds_accepted": 0, "angle_from_the_leaving_atom": 109}]}, {"point": "saddle 1", "what": "Between the two ends of its descents, Ge5–O6 forms and Ge2–Ge5 breaks.", "unstable_mode_per_cm": "48i", "that_mode_mostly_changes": ["Ge5–O6"], "free_energy_at_25_C_kJ_per_mol": {"ωB97M-V": 40.1, "PBE0-D3(BJ)": 39.0, "r²SCAN-D4": 37.7, "LC-ωPBE-D3(BJ)": 42.0, "ωB97M-V in C-PCM": 37.3}, "energy_without_thermal_terms_by_ωB97M-V_kJ_per_mol": -24.1, "centre": "Ge2", "centre's_charge": 1.44, "centre's_neighbours": [{"atoms": "Ge2–Ge5", "group": "GeH₃, which leaves", "length_ang": 2.45, "bond_order": 0.89, "charge": 0.31}, {"atoms": "Ge2–O1", "group": "OH", "length_ang": 1.774, "bond_order": 0.82, "charge": -0.9, "hydrogen_bonds_accepted": 0, "angle_from_the_leaving_atom": 119}, {"atoms": "Ge2–F3", "group": "F", "length_ang": 1.789, "bond_order": 0.61, "charge": -0.59, "hydrogen_bonds_accepted": 0, "angle_from_the_leaving_atom": 116}, {"atoms": "Ge2–F4", "group": "F", "length_ang": 1.787, "bond_order": 0.61, "charge": -0.59, "hydrogen_bonds_accepted": 0, "angle_from_the_leaving_atom": 116}], "other_changing_bonds": [{"atoms": "Ge5–O6", "length_ang": 3.243, "bond_order": 0}], "other_imaginary_modes_counted_as_real_per_cm": ["17i"]}, {"point": "intermediate 1", "what": "an intermediate with the bond broken and nothing in its place", "molecules": "GeHOF₂⁻ + GeH₄O₂ + 3 H₂O", "free_energy_at_25_C_kJ_per_mol": {"ωB97M-V": -25.5, "PBE0-D3(BJ)": -9.3, "r²SCAN-D4": -16.2, "LC-ωPBE-D3(BJ)": 5.9, "ωB97M-V in C-PCM": -43.4}, "energy_without_thermal_terms_by_ωB97M-V_kJ_per_mol": -105.4, "centre": "Ge2", "centre's_charge": 0.93, "centre's_neighbours": [{"atoms": "Ge2–Ge5", "group": "GeH₃(O), which leaves", "length_ang": 5.669, "bond_order": 0, "charge": 0.82}, {"atoms": "Ge2–O1", "group": "OH", "length_ang": 1.898, "bond_order": 0.69, "charge": -0.85, "hydrogen_bonds_accepted": 1, "angle_from_the_leaving_atom": 24}, {"atoms": "Ge2–F3", "group": "F", "length_ang": 1.889, "bond_order": 0.54, "charge": -0.61, "hydrogen_bonds_accepted": 1, "angle_from_the_leaving_atom": 95}, {"atoms": "Ge2–F4", "group": "F", "length_ang": 1.901, "bond_order": 0.53, "charge": -0.61, "hydrogen_bonds_accepted": 1, "angle_from_the_leaving_atom": 69}]}, {"point": "saddle 2", "what": "Between the two ends of its descents, Ge2–O7 forms and O6–O7 breaks.", "unstable_mode_per_cm": "470i", "that_mode_mostly_changes": ["O6–O7", "Ge2–O7"], "free_energy_at_25_C_kJ_per_mol": {"ωB97M-V": 60.2, "PBE0-D3(BJ)": 54.5, "r²SCAN-D4": 11.4, "LC-ωPBE-D3(BJ)": 107.2, "ωB97M-V in C-PCM": 33.8}, "energy_without_thermal_terms_by_ωB97M-V_kJ_per_mol": -18.3, "centre": "Ge2", "centre's_charge": 1.06, "centre's_neighbours": [{"atoms": "Ge2–Ge5", "group": "GeH₃(O), which leaves", "length_ang": 3.423, "bond_order": 0.07, "charge": 0.8}, {"atoms": "Ge2–O1", "group": "OH", "length_ang": 1.862, "bond_order": 0.7, "charge": -0.87, "hydrogen_bonds_accepted": 1, "angle_from_the_leaving_atom": 116}, {"atoms": "Ge2–F3", "group": "F", "length_ang": 1.88, "bond_order": 0.51, "charge": -0.62, "hydrogen_bonds_accepted": 1, "angle_from_the_leaving_atom": 105}, {"atoms": "Ge2–F4", "group": "F", "length_ang": 1.889, "bond_order": 0.5, "charge": -0.66, "hydrogen_bonds_accepted": 0, "angle_from_the_leaving_atom": 144}, {"atoms": "Ge2–O7", "group": "O(Ge)(O)", "length_ang": 2.141, "bond_order": 0.46, "charge": -0.52, "hydrogen_bonds_accepted": 0, "angle_from_the_leaving_atom": 29}], "other_changing_bonds": [{"atoms": "O6–O7", "length_ang": 1.719, "bond_order": 0.72}]}, {"point": "the products' complex", "molecules": "Ge₂H₅O₃F₂⁻ + 3 H₂O", "free_energy_at_25_C_kJ_per_mol": {"ωB97M-V": -410.3, "PBE0-D3(BJ)": -388.8, "r²SCAN-D4": -408.3, "LC-ωPBE-D3(BJ)": -406.0, "ωB97M-V in C-PCM": -425.9}, "energy_without_thermal_terms_by_ωB97M-V_kJ_per_mol": -500.2, "centre": "Ge2", "centre's_charge": 1.78, "centre's_neighbours": [{"atoms": "Ge2–Ge5", "group": "GeH₃(O), which leaves", "length_ang": 3.204, "bond_order": 0, "charge": 0.81}, {"atoms": "Ge2–O1", "group": "OH", "length_ang": 1.809, "bond_order": 0.7, "charge": -0.85, "hydrogen_bonds_accepted": 1}, {"atoms": "Ge2–F3", "group": "F", "length_ang": 1.888, "bond_order": 0.45, "charge": -0.63, "hydrogen_bonds_accepted": 1}, {"atoms": "Ge2–F4", "group": "F", "length_ang": 1.847, "bond_order": 0.48, "charge": -0.64, "hydrogen_bonds_accepted": 0}, {"atoms": "Ge2–O6", "group": "OH", "length_ang": 1.798, "bond_order": 0.74, "charge": -0.88, "hydrogen_bonds_accepted": 0}, {"atoms": "Ge2–O7", "group": "O(Ge)", "length_ang": 1.789, "bond_order": 0.72, "charge": -0.93, "hydrogen_bonds_accepted": 1}]}], "barrier": {"at_25_C_kJ_per_mol": {"ωB97M-V": 89.1, "PBE0-D3(BJ)": 78.6, "r²SCAN-D4": 71.6, "LC-ωPBE-D3(BJ)": 130.1, "ωB97M-V in C-PCM": 87.0}, "range_over_the_methods_kJ_per_mol": 58.5, "that_range_as_percent_of_ωB97M-V's_barrier": 66, "by_ωB97M-V_it_runs": "from intermediate 2, a side well that is reached more easily than that top, to saddle 2", "its_parts_by_ωB97M-V_kJ_per_mol": {"energy_in_a_vacuum": 104.0, "the_continuum": -4.5, "zero_point_energy": -8.5, "thermal_enthalpy": 0.7, "minus_T_times_entropy": -2.6}, "the_same_rise_by_the_structures'_B3LYP-D4_kJ_per_mol": 44.3, "the_same_rise_in_repeats_kJ_per_mol": {"ωB97M-V/def2-QZVPPD": 87.8, "ωB97M-V by Psi4": 88.8}}, "rates": [{"celsius": 25, "barrier_by_ωB97M-V_kJ_per_mol": 89.1, "log10_of_the_rate_per_second_with_1_mol_per_L_of_etchant": {"ωB97M-V": -2.8, "PBE0-D3(BJ)": -1.0, "r²SCAN-D4": 0.3, "LC-ωPBE-D3(BJ)": -10.0, "ωB97M-V in C-PCM": -2.5}, "log10_of_the_dilute_rate_constant_from_the_separate_reactants_by_ωB97M-V_L_per_mol_s": 2.2}, {"celsius": 80, "barrier_by_ωB97M-V_kJ_per_mol": 88.7, "log10_of_the_rate_per_second_with_1_mol_per_L_of_etchant": {"ωB97M-V": -0.3, "PBE0-D3(BJ)": 1.3, "r²SCAN-D4": 2.6, "LC-ωPBE-D3(BJ)": -6.3, "ωB97M-V in C-PCM": 0.3}}], "other_minima": [{"point": "intermediate 2", "what": "an adduct", "molecules": "Ge₂H₅O₂F₂⁻ + H₂O₂ + 2 H₂O", "free_energy_at_25_C_kJ_per_mol": {"ωB97M-V": -28.9, "PBE0-D3(BJ)": -24.1, "r²SCAN-D4": -33.9, "LC-ωPBE-D3(BJ)": -22.9, "ωB97M-V in C-PCM": -49.7}, "energy_without_thermal_terms_by_ωB97M-V_kJ_per_mol": -117.8, "centre": "Ge2", "centre's_charge": 1.39, "centre's_neighbours": [{"atoms": "Ge2–Ge5", "group": "GeH₃, which leaves", "length_ang": 2.433, "bond_order": 0.91, "charge": 0.26}, {"atoms": "Ge2–O1", "group": "OH", "length_ang": 1.821, "bond_order": 0.71, "charge": -0.85, "hydrogen_bonds_accepted": 1, "angle_from_the_leaving_atom": 124}, {"atoms": "Ge2–F3", "group": "F", "length_ang": 1.952, "bond_order": 0.4, "charge": -0.64, "hydrogen_bonds_accepted": 1, "angle_from_the_leaving_atom": 93}, {"atoms": "Ge2–F4", "group": "F", "length_ang": 1.903, "bond_order": 0.45, "charge": -0.68, "hydrogen_bonds_accepted": 0, "angle_from_the_leaving_atom": 92}, {"atoms": "Ge2–O8", "group": "OH", "length_ang": 1.829, "bond_order": 0.69, "charge": -0.85, "hydrogen_bonds_accepted": 1, "angle_from_the_leaving_atom": 125}]}, {"point": "intermediate 3", "what": "an adduct", "molecules": "Ge₂H₅O₃F₂⁻ + 3 H₂O", "free_energy_at_25_C_kJ_per_mol": {"ωB97M-V": -13.7, "PBE0-D3(BJ)": -10.3, "r²SCAN-D4": -21.1, "LC-ωPBE-D3(BJ)": -7.4, "ωB97M-V in C-PCM": -39.0}, "energy_without_thermal_terms_by_ωB97M-V_kJ_per_mol": -98.3, "centre": "Ge2", "centre's_charge": 1.41, "centre's_neighbours": [{"atoms": "Ge2–Ge5", "group": "GeH₃, which leaves", "length_ang": 2.445, "bond_order": 0.89, "charge": 0.24}, {"atoms": "Ge2–O1", "group": "OH", "length_ang": 1.826, "bond_order": 0.7, "charge": -0.85, "hydrogen_bonds_accepted": 1, "angle_from_the_leaving_atom": 125}, {"atoms": "Ge2–F3", "group": "F", "length_ang": 1.901, "bond_order": 0.46, "charge": -0.67, "hydrogen_bonds_accepted": 0, "angle_from_the_leaving_atom": 93}, {"atoms": "Ge2–F4", "group": "F", "length_ang": 1.811, "bond_order": 0.56, "charge": -0.61, "hydrogen_bonds_accepted": 0, "angle_from_the_leaving_atom": 125}, {"atoms": "Ge2–O6", "group": "O(O)", "length_ang": 1.96, "bond_order": 0.49, "charge": -0.53, "hydrogen_bonds_accepted": 1, "angle_from_the_leaving_atom": 96}]}], "ways_into_side_wells": [{"from": "the reactants' complex", "to": "intermediate 2", "point": "saddle 3", "what": "Between the two ends of its descents, Ge2–O10 forms and H20 moves from O10 to O6.", "unstable_mode_per_cm": "184i", "that_mode_mostly_changes": ["O6–H20", "O10–H20"], "free_energy_at_25_C_kJ_per_mol": {"ωB97M-V": 24.8, "PBE0-D3(BJ)": 26.4, "r²SCAN-D4": 12.9, "LC-ωPBE-D3(BJ)": 30.1, "ωB97M-V in C-PCM": 9.4}, "energy_without_thermal_terms_by_ωB97M-V_kJ_per_mol": -56.3, "centre": "Ge2", "centre's_charge": 1.42, "centre's_neighbours": [{"atoms": "Ge2–Ge5", "group": "GeH₃, which leaves", "length_ang": 2.434, "bond_order": 0.9, "charge": 0.27}, {"atoms": "Ge2–O1", "group": "OH", "length_ang": 1.799, "bond_order": 0.76, "charge": -0.86, "hydrogen_bonds_accepted": 1, "angle_from_the_leaving_atom": 127}, {"atoms": "Ge2–F3", "group": "F", "length_ang": 1.854, "bond_order": 0.51, "charge": -0.65, "hydrogen_bonds_accepted": 0, "angle_from_the_leaving_atom": 99}, {"atoms": "Ge2–F4", "group": "F", "length_ang": 1.801, "bond_order": 0.58, "charge": -0.6, "hydrogen_bonds_accepted": 0, "angle_from_the_leaving_atom": 121}, {"atoms": "Ge2–O10", "group": "OH₂", "length_ang": 2.152, "bond_order": 0.33, "charge": -0.77, "hydrogen_bonds_accepted": 0, "angle_from_the_leaving_atom": 88}], "other_changing_bonds": [{"atoms": "O6–H20", "length_ang": 1.35, "bond_order": 0.3}, {"atoms": "O10–H20", "length_ang": 1.104, "bond_order": 0.54}]}, {"from": "the reactants' complex", "to": "intermediate 3", "point": "saddle 4", "what": "Between the two ends of its descents, Ge2–O6 forms.", "unstable_mode_per_cm": "47i", "that_mode_mostly_changes": ["Ge2–O6"], "free_energy_at_25_C_kJ_per_mol": {"ωB97M-V": 43.7, "PBE0-D3(BJ)": 44.0, "r²SCAN-D4": 38.0, "LC-ωPBE-D3(BJ)": 49.2, "ωB97M-V in C-PCM": 43.5}, "energy_without_thermal_terms_by_ωB97M-V_kJ_per_mol": -34.4, "centre": "Ge2", "centre's_charge": 1.43, "centre's_neighbours": [{"atoms": "Ge2–Ge5", "group": "GeH₃, which leaves", "length_ang": 2.448, "bond_order": 0.9, "charge": 0.32}, {"atoms": "Ge2–O1", "group": "OH", "length_ang": 1.764, "bond_order": 0.84, "charge": -0.88, "hydrogen_bonds_accepted": 0, "angle_from_the_leaving_atom": 128}, {"atoms": "Ge2–F3", "group": "F", "length_ang": 1.796, "bond_order": 0.59, "charge": -0.58, "hydrogen_bonds_accepted": 1, "angle_from_the_leaving_atom": 113}, {"atoms": "Ge2–F4", "group": "F", "length_ang": 1.79, "bond_order": 0.6, "charge": -0.6, "hydrogen_bonds_accepted": 0, "angle_from_the_leaving_atom": 111}, {"atoms": "Ge2–O6", "group": "O(O)", "length_ang": 3.579, "bond_order": 0, "charge": -0.62, "hydrogen_bonds_accepted": 2, "angle_from_the_leaving_atom": 71}]}], "net_reaction": {"about": "That bond's reaction with the neutral reagent, between separate molecules in the continuum with no explicit water, each at 1 mol/L but for water, which is pure. The path's own products may differ from these, as by taking up water. Against eight measured equilibria, ωB97M-V's net reactions are 28 kJ/mol (109%) too favourable for the four in which HF replaces a borate's OH, and 6 (47%) off on average for the rest.", "smiles": "OO + [OH][Ge]([F])([F])[GeH3] >> O + [OH][Ge]([F])([F])[O][GeH3]", "free_energy_at_25_C_kJ_per_mol": {"ωB97M-V": -338.8, "PBE0-D3(BJ)": -325.3, "r²SCAN-D4": -335.6, "LC-ωPBE-D3(BJ)": -341.2, "CCSD(T)": -349.4, "ωB97M-V in C-PCM": -344.1}, "energy_without_thermal_terms_by_ωB97M-V_kJ_per_mol": -356.8}, "other_saddles_or_held_points": {"about": "These are the structures' own B3LYP-D4 energies, with no thermal terms, above the reactants' complex. None is on the paths above.", "list": [{"between": ["intermediate 1", "an adduct"], "is_a_saddle": true, "energy_kJ_per_mol": 49.3, "changing_bonds_ang": ["Ge–Ge 2.67", "Ge–O 2.58", "Ge–O 2.02"]}, {"between": ["the products' complex", "intermediate 3"], "is_a_saddle": true, "energy_kJ_per_mol": 54.3, "changing_bonds_ang": ["Ge–Ge 2.61", "Ge–O 2.36", "O–O 1.77"]}, {"between": ["intermediate 3", "intermediate 1"], "is_a_saddle": true, "energy_kJ_per_mol": 57.4, "changing_bonds_ang": ["Ge–Ge 2.63", "Ge–O 2.58", "Ge–O 2.07"]}, {"between": ["intermediate 2", "an adduct"], "is_a_saddle": true, "energy_kJ_per_mol": 58.2, "changing_bonds_ang": ["Ge–O 2.25", "Ge–O 2.45", "O–H 1.54", "O–H 1.03"]}, {"between": ["the products' complex", "an adduct"], "is_a_saddle": true, "energy_kJ_per_mol": 71.8, "changing_bonds_ang": ["Ge–Ge 2.59", "Ge–O 2.42", "O–O 1.74"]}]}, "starts_in_the_search": 14119, "doubts": ["Some of these results are doubtful; see the notes after them."], "series": ["Ge–GeH₃, with OH or F on the centre, in which what changes is the number of F groups on the centre", "Ge(OH)F₂–GeH₃ with each etchant"], "structures_ang": {"the separate cluster": ["O 1.326 1.806 -0.366", "Ge -0.164 0.902 0.010", "F -1.287 1.692 -1.122", "F -0.738 1.671 1.516", "Ge -0.301 -1.542 0.032", "H 2.131 1.296 -0.172", "H 0.726 -1.995 1.072", "H -1.746 -1.860 0.423", "H 0.052 -1.972 -1.394"], "the reactants' complex": ["O 0.680 -0.974 0.511", "Ge 1.365 -0.309 -0.925", "F 1.375 -1.621 -2.165", "F 3.151 -0.249 -0.657", "Ge 0.631 1.776 -1.956", "O -1.992 -1.056 -1.129", "O -1.709 -1.892 0.016", "O 2.087 -2.682 2.001", "O -2.504 1.270 0.143", "O -0.529 0.892 1.970", "H -2.242 -0.189 -0.705", "H 1.757 2.243 -2.890", "H 0.389 2.780 -0.824", "H -0.655 1.474 -2.733", "H -0.763 -1.605 0.246", "H 2.494 -2.142 2.694", "H 1.580 -2.030 1.438", "H -3.353 1.261 0.610", "H -1.814 1.205 0.855", "H -0.019 0.204 1.448", "H 0.074 1.646 2.052"], "saddle 1": ["O -3.362 0.976 -0.643", "Ge -2.702 0.682 0.977", "F -3.863 -0.479 1.686", "F -3.253 2.123 1.881", "Ge -0.329 0.115 1.191", "O 2.576 -0.564 -0.081", "O 2.594 -2.027 -0.034", "O 3.213 0.182 2.336", "O -1.518 0.401 -2.537", "O 1.127 -0.064 -2.149", "H -2.678 0.768 -1.339", "H -0.227 -1.190 0.404", "H -0.026 -0.048 2.683", "H 0.359 1.319 0.554", "H 1.700 -2.248 0.279", "H 2.398 0.155 2.857", "H 2.937 -0.107 1.404", "H -0.559 0.246 -2.329", "H -1.795 -0.386 -3.032", "H 1.709 -0.241 -1.322", "H 1.701 0.386 -2.785"], "intermediate 1": ["O 0.703 1.667 1.017", "Ge -0.790 2.768 1.417", "F -1.701 1.302 2.184", "F -1.615 2.439 -0.265", "Ge 2.584 -0.381 -1.875", "O 1.068 -0.909 -0.939", "O 1.340 -0.793 0.481", "O -0.560 -2.557 1.588", "O -2.696 -0.886 0.876", "O -1.495 0.011 -1.470", "H -2.419 -0.110 1.407", "H 2.119 -0.573 -3.322", "H 2.850 1.078 -1.484", "H 3.704 -1.332 -1.438", "H 1.044 0.155 0.693", "H -1.373 -2.043 1.376", "H 1.517 2.193 0.962", "H 0.157 -1.988 1.237", "H -2.352 -0.667 -0.022", "H -1.510 0.924 -1.109", "H -0.575 -0.299 -1.313"], "saddle 2": ["O -1.570 -1.536 -0.863", "Ge 0.225 -1.829 -1.260", "F 0.486 -0.263 -2.266", "F -0.141 -2.806 -2.835", "Ge 2.390 -1.550 1.377", "O 0.751 0.536 1.542", "O 0.873 -0.848 0.529", "O -1.969 2.599 -0.418", "O -1.990 0.327 1.100", "O 0.748 2.064 -0.797", "H -2.167 3.361 0.146", "H 2.692 -2.923 0.765", "H 3.506 -0.534 1.110", "H 1.996 -1.657 2.854", "H -2.063 1.806 0.173", "H -2.134 -1.594 -1.651", "H -0.190 2.352 -0.707", "H -1.053 0.406 1.400", "H -1.933 -0.352 0.384", "H 0.699 1.270 -1.370", "H 0.845 1.170 0.787"], "the products' complex": ["O -0.251 -1.265 -1.501", "Ge -0.828 0.414 -1.158", "F -2.330 -0.295 -0.258", "F 0.612 1.052 -2.122", "Ge 1.030 2.464 0.456", "O -1.925 1.289 -2.282", "O -0.279 1.192 0.357", "O 2.129 -1.765 -0.164", "O 0.644 -0.861 2.048", "O -1.750 -2.262 1.604", "H -2.085 -1.618 0.948", "H 0.696 3.591 -0.532", "H 0.929 2.931 1.917", "H 2.383 1.800 0.165", "H 2.757 -1.069 -0.410", "H -0.861 -1.913 -1.114", "H -2.847 1.122 -2.029", "H 1.263 -1.239 1.384", "H 0.257 -0.098 1.564", "H -0.876 -1.880 1.845", "H 1.332 -1.591 -0.719"], "intermediate 2": ["O 0.533 0.785 -0.950", "Ge 0.946 -0.098 0.588", "F -0.210 1.121 1.582", "F 1.940 -1.350 -0.444", "Ge 2.881 0.413 1.971", "O -2.240 1.683 -0.692", "O -2.527 1.930 0.701", "O -0.291 -1.388 0.972", "O -2.417 -0.993 -0.814", "O -0.534 -0.857 -2.884", "H -2.404 0.697 -0.776", "H 3.358 -0.893 2.631", "H 2.537 1.453 3.050", "H 3.993 0.954 1.054", "H 0.048 -2.242 0.660", "H -0.276 1.323 -0.827", "H 0.012 -1.652 -2.985", "H -1.875 -1.085 -1.631", "H -1.761 -1.172 -0.101", "H -0.042 -0.290 -2.239", "H -1.671 1.661 1.133"], "intermediate 3": ["O -1.081 1.157 -0.118", "Ge -1.617 -0.481 0.484", "F -3.388 0.193 0.635", "F -2.213 -1.477 -0.906", "Ge -1.545 -1.213 2.815", "O 0.119 -1.236 -0.025", "O 1.092 -0.942 1.007", "O 1.564 1.637 0.326", "O 2.717 1.333 -2.184", "O 1.118 -0.853 -2.484", "H -1.795 1.802 0.009", "H -0.744 -2.519 2.933", "H -2.988 -1.439 3.302", "H -0.891 -0.111 3.666", "H 2.002 1.616 -0.557", "H 1.382 -0.014 0.786", "H 0.598 1.636 0.127", "H 2.135 0.554 -2.383", "H 2.446 2.018 -2.813", "H 0.350 -0.682 -3.050", "H 0.740 -0.979 -1.570"], "saddle 3": ["O -0.701 0.720 1.054", "Ge 0.812 0.056 1.766", "F -0.072 -0.351 3.345", "F 1.725 1.345 2.631", "Ge 1.809 -2.118 1.311", "O 0.101 1.052 -1.612", "O 0.037 -0.329 -2.083", "O -2.379 -0.872 -0.645", "O -2.502 1.665 -1.890", "O 1.873 0.826 0.059", "H -0.542 0.977 0.114", "H 1.588 -2.424 -0.176", "H 1.136 -3.173 2.202", "H 3.308 -2.010 1.628", "H -0.751 -0.681 -1.608", "H -2.660 -0.044 -1.093", "H -1.941 -0.543 0.165", "H -2.718 1.682 -2.834", "H -1.513 1.547 -1.849", "H 1.137 0.981 -0.749", "H 2.253 1.695 0.263"], "saddle 4": ["O -1.024 -1.948 -0.672", "Ge -0.363 -1.770 0.953", "F -1.799 -1.301 1.924", "F -0.317 -3.481 1.477", "Ge 1.681 -0.603 1.626", "O -0.580 1.643 -0.101", "O -1.612 1.640 -1.147", "O -1.958 1.586 2.119", "O 1.552 1.541 -1.541", "O -0.074 -0.327 -2.581", "H -0.619 -1.352 -1.360", "H 1.272 0.811 2.034", "H 2.603 -0.642 0.405", "H 2.222 -1.431 2.797", "H -1.305 0.930 -1.747", "H -1.422 1.625 1.261", "H -2.062 0.633 2.271", "H 0.754 1.628 -0.900", "H 2.275 1.185 -1.005", "H 0.099 -0.643 -3.480", "H 0.676 0.276 -2.331"]}, "notes_on_the_results": {"doubts": ["The structures' own method gives a barrier 45 kJ/mol lower, so ωB97M-V's own saddle may lie elsewhere."]}, "run_times": ["search by a learned potential (OrbMol-v2) plus a model of solvation, 3 runs (12 to 21 atoms): 128 to 1,083 s each on 16 vCPUs (AMD EPYC).", "convergence of saddles, with the descents to their ends, by B3LYP-D4 in C-PCM water, in PySCF, 11 runs (21 atoms): 263 to 1,174 s each on 8 vCPUs (AMD EPYC, Intel Xeon).", "relaxation of the lowest candidates by B3LYP-D4 in C-PCM water, in PySCF, 6 runs (21 atoms): 280 to 569 s each on 8 vCPUs (AMD EPYC, Intel Xeon).", "search by a learned potential (OrbMol-v2) plus a model of solvation, 2 runs (21 atoms): 333 to 382 s each on 32 vCPUs (AMD EPYC).", "vibrations by B3LYP-D4 in C-PCM water, in PySCF, 9 runs (21 atoms): 378 to 710 s each on 16 vCPUs (AMD EPYC, Intel Xeon).", "def2-TZVPD single points in PySCF, in four functionals in SMD water, and in ωB97M-V also in C-PCM and a vacuum, 23 runs (3 to 21 atoms): 18 to 1,113 s each on 4 vCPUs (AMD EPYC, Intel Xeon).", "search by a learned potential (OrbMol-v2) plus a model of solvation, 4 runs (3 to 10 atoms): 10 to 200 s each on 4 vCPUs (AMD EPYC, Intel Xeon).", "relaxation of the lowest candidates by B3LYP-D4 in C-PCM water, in PySCF, 6 runs (3 to 12 atoms): 17 to 324 s each on 4 vCPUs (AMD EPYC).", "vibrations by B3LYP-D4 in C-PCM water, in PySCF, 6 runs (3 to 12 atoms): 7 to 239 s each on 4 vCPUs (AMD EPYC).", "search by a learned potential (OrbMol-v2) plus a model of solvation, with no result as it stopped with an error: 42 s on 16 vCPUs (Intel Xeon).", "ωB97M-V/def2-QZVPPD single point in SMD water, in PySCF, 9 runs (21 atoms): 156 to 365 s each on 16 vCPUs (AMD EPYC, Intel Xeon).", "ωB97M-V/def2-QZVPPD single point in SMD water, in PySCF, 2 runs (9 to 12 atoms): 68 to 84 s each on 4 vCPUs (AMD EPYC, Intel Xeon)."]}